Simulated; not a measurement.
{"formula": "Ba2Pd3AuSb4", "space_group": "P-4m2", "property": "surface energy and work function", "of": {"face": "(1 1 2)", "termination": "PdSb, with Ba2PdAuSb2 at 0.71 Å beneath it as cut"}, "method": {"name": "r²SCAN+rVV10 on a slab", "program": "dft", "known_error": "In our r²SCAN tests, work functions were 0.2 eV too low on average and up to 0.7 (37 faces of 16 crystals), and five elements' mean surface energies within 21% of measurement; compounds' are untested."}, "notes": ["The surface stress is rough: in our test on one face of a metal, it went from 0.8 to 1.9 N/m with the mesh and the thickness.", "The cut breaks 9.3 Ba–Sb (3.59 to 3.64 Å), 7.0 Ba–Pd (3.56 to 3.68 Å), 7.0 Pd–Sb (2.71 to 2.77 Å), 2.3 Au–Sb (2.77 Å) and 2.3 Ba–Au (3.56 Å) bonds per nm², besides 2.3 Pd–Au (3.38 Å) contacts, for the two new faces together.", "The slab is bare and stoichiometric. A learned potential (PET-OMat) chose its cut and starting positions, from which r²SCAN+rVV10 relaxed it. A reconstruction may have been missed, and no other thickness was tried.", "The values leave out spin–orbit coupling."], "values": {"surface_energy_J_per_m2": 0.82, "work_function_eV": 3.85, "tensile_surface_stress_averaged_over_directions_N_per_m": 0.2, "outer_atoms_move_out_from_slab_middle_A": {"Sb": 0.0, "Pd": -0.48}}, "structure": {"cell": {"a": 4.773, "c": 10.787}, "sites": [["Ba", "2g", 0, 0.5, 0.2452], ["Pd", "1a", 0, 0, 0], ["Pd", "2g", 0, 0.5, 0.6197], ["Au", "1b", 0.5, 0.5, 0], ["Sb", "1c", 0.5, 0.5, 0.5], ["Sb", "1d", 0, 0, 0.5], ["Sb", "2g", 0, 0.5, 0.869]], "relaxed_in": "r²SCAN+rVV10", "starting_structure": "a calculated one from the Alexandria database", "slab": {"atoms": 40, "thickness_A": 11.4, "surface_cell": {"a": 6.75, "b": 12.73, "gamma": 90.0}}}, "ground_state": {"method": "r²SCAN+rVV10", "program": "dft", "energy_above_hull_meV_per_atom": 10, "magnetic_order": "none"}, "run_times": {"this_property": ["The learned potential PET-OMat, first guess at the structure, which DFT may not use (10 atoms): 11 s on 4 vCPUs (AMD EPYC).", "The learned potential PET-OMat, screening and relaxations of candidate slabs, 3 runs (at most 112 atoms): from 26 s (1 face) to 4.5 min (13 faces) on 16 vCPUs (AMD EPYC), summing to 5.7 min.", "r²SCAN+rVV10 relaxation in a fixed cell, 4 runs (cell with vacuum): from 36 s (10 atoms, 64 k-points, 4 steps) to 4.0 min (40 atoms, 18 k-points, 7 steps) on 16 vCPUs (Intel Xeon), summing to 7.4 min.", "r²SCAN+rVV10 single point, 8 runs: from 27 s (20 atoms, 448 k-points) to 3.4 min (40 atoms, 40 k-points, cell with vacuum) on 16 vCPUs, summing to 9.0 min.", "Together these used 5.9 vCPU-hours.", "These runs were for 4 cuts of its faces together."]}}